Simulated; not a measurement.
{"formula": "NaCeSn", "space_group": "P6_3/mmc", "property": "magnetic ground state among collinear orders", "method": {"name": "r²SCAN", "program": "dft", "known_error": "On compounds of Ce, Yb and the actinides in our tests, it told rightly whether a magnet has a net moment or is an antiferromagnet in 29 of 41, and gave moments to 30 of 43 that have no magnetic order."}, "notes": ["The moments are spins alone, and a site's is that within a sphere whose radius is about 0.4 of its atom's shortest bond.", "The values with spin–orbit coupling rest on a further run, with no atom moved and the spins started along c. All the others leave it out. A small change in Ce's spin doesn't show that the coupling matters little.", "r²SCAN leaves the 4f electron of trivalent Ce at the Fermi level, which can make an insulator a metal. A partly filled 4f shell has several states in r²SCAN, and a calculation can end in one that is up to 0.1 eV per atom above the lowest.", "r²SCAN can give a metal moments that are too large, or that the real one lacks, and can choose the wrong order.", "The moment on Ce is the spin alone, without the orbital moment, which opposes the spin and is usually larger."], "caution": "Some of these results are doubtful; see the notes after them.", "values": {"magnetic_order": "antiferromagnetic", "kind_of_order_is_decided_in_this_method": false, "net_moment_μB_per_formula_unit": 0.0, "site_moments_μB": {"Ce": [1.04, -1.04]}, "with_spin_orbit": {"sizes_of_spin_moments_μB": {"Ce": 1.02}}, "without_it_on_the_same_k_points": {"sizes_of_spin_moments_μB": {"Ce": 1.04}}, "list_of_orders_from_another_structure_or_filling": [{"order": "the ground state's order (spins opposed in half of the Ce–Ce pairs at 4.61 Å and 2/3 at 5.57 Å)", "energy_meV_per_magnetic_atom": -76}, {"order": "spins opposed in half of the Ce–Ce pairs at 4.61 Å and none at 5.57 Å", "energy_meV_per_magnetic_atom": -75}, {"order": "spins opposed in all of the Ce–Ce pairs at 4.61 Å and none at 5.57 Å", "energy_meV_per_magnetic_atom": -3.9}, {"order": "spins opposed in 2/3 of the Ce–Ce pairs at 4.61 Å and 2/3 at 5.57 Å", "energy_meV_per_magnetic_atom": -3.2}, {"order": "parallel spins", "energy_meV_per_magnetic_atom": 0}]}, "structure": {"cell": {"a": 5.564, "c": 6.643}, "sites": [["Na", "2a", 0, 0, 0], ["Ce", "2c", "1/3", "2/3", 0.25], ["Sn", "2d", "1/3", "2/3", 0.75]], "relaxed_in": "r²SCAN", "starting_structure": "a calculated one from the Open Quantum Materials Database"}, "ground_state": {"method": "r²SCAN", "program": "dft", "energy_above_hull_meV_per_atom": 0}, "notes_on_the_results": {"notes": ["By their coarse meshes of k-points, the list's energies can be several meV off.", "The magnetic order is undecided, since the lowest states are too close to rank with confidence. One of them has a net moment of 1.0 μB per formula unit, and the values are for another. Spins are opposed in half of the Ce–Ce pairs at 4.62 Å and in 2/3 at 5.56 Å.", "This is the lowest state found from seven collinear starts. The list's distances and energies, per Ce, are from rougher runs with fewer k-points, on the structure to which parallel spins first relaxed. With the two compared states relaxed and with the full k-points, this state lies 2.9 meV per Ce below parallel spins. The list leaves out further states, from −2.4 up.", "Parallel spins gain 73 meV per Ce by a distortion that changes the crystal's symmetry, to which an opposed order led, and the comparison allows for that. Much of that gain may come from another filling of the f orbitals, and not from the atoms' moves.", "The list is from before parallel spins gained 73 meV per Ce, so its differences hold much of that gain, and aren't couplings of the spins."]}}